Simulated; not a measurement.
{"formula": "CsK2WF6", "space_group": "P2_1/c", "property": "effective masses", "method": {"name": "r²SCAN+U without spin–orbit coupling or phonons, as the bare bands' conductivity masses, averaged over each edge's carriers at 300 K", "program": "The DFT code and BoltzTraP2 26.3.1"}, "notes": ["A carrier's mass is the harmonic mean over directions.", "The distance to the next band is the least at one k-point, among the states within 0.1 eV of the edge.", "A density-of-states mass is that of one band with both spins which would hold as many carriers.", "Spin–orbit coupling on its heavy atoms can change the masses markedly.", "The moments are held in their order, which a real crystal may have lost at 300 K. Another order, even of nearly the same energy, can halve or double a heavy mass.", "Values are capped at 50 mₑ. A heavier mass is only rough, and the interpolation's noise can make it far too light.", "These masses can depend strongly on the U, and with the same U two codes differed by a quarter in one of our tests. Real carriers in such a crystal may hop as small polarons, which are left out.", "Coordinates of k are in the reciprocal axes of the conventional cell.", "The remaining notes are on the crystal's structure and ground state.", "The gap in r²SCAN+U may be too narrow, but a U on Mo or W can also open a gap in a crystal that is really a metal.", "The magnetic orders were compared without spin–orbit coupling, which is strong on W, and can change which is lowest.", "r²SCAN+U can choose the wrong magnetic order, or give one to a crystal that really has none."], "caution": "Some of these results are doubtful; see the notes after them.", "structure": {"cell": {"a": 6.388, "b": 6.857, "c": 10.833, "beta": 124.75}, "sites": [["Cs", "2a", 0, 0, 0], ["K", "4e", 0.2193, 0.0268, 0.7266], ["W", "2d", 0.5, 0, 0.5], ["F", "4e", 0.1997, 0.1452, 0.4829], ["F", "4e", 0.2295, 0.7186, 0.8757], ["F", "4e", 0.4408, 0.1324, 0.309]], "relaxed_in": "r²SCAN+U (U = 3 eV on W)", "starting_structure": "a calculated one from the Alexandria database"}, "values": {"electron_mass_mₑ": 0.56, "electron_masses_by_direction_mₑ": {"at 2° from a": 0.53, "at 2° from the normal to the ab plane": 0.56, "along b": 0.6}, "electron_density_of_states_mass_mₑ": 0.35, "effective_density_of_conduction_states_at_300_K_per_cm3": 5.2e+18, "conduction_bottom_at": "Γ", "distance_to_the_next_conduction_band_of_its_spin_eV": 1.23, "distance_to_the_conduction_bottom_of_the_other_spin_eV": 0.18, "hole_mass_mₑ": "over 50", "hole_masses_by_direction_mₑ": {"along a": "over 50", "along b": "over 50", "normal to the ab plane": "over 50"}, "hole_density_of_states_mass_mₑ": 18, "effective_density_of_valence_states_at_300_K_per_cm3": 1.9e+21, "valence_top_at": "zone-boundary point k = (0.5, 0, 0)", "distance_to_the_next_valence_band_of_its_spin_eV": 0.0, "distance_to_the_valence_top_of_the_other_spin_eV": "over 3"}, "ground_state": {"method": "r²SCAN+U", "program": "dft", "energy_above_hull_meV_per_atom": 37, "magnetic_order": "ferromagnetic", "kind_of_order_is_decided_in_this_method": false}, "notes_on_the_results": {"notes": ["Holes, whose edge lies at the zone-boundary point k = (0.5, 0, 0): 56 mₑ along a, 90 along b and 200 normal to the ab plane, with a harmonic mean of 88. Their density-of-states mass, that of one band with both spins which would hold as many carriers as all their valleys do, is 18.0 mₑ. At the edge's own wavevector, the next band of its spin lies 0.01 eV lower. Among the states within 0.1 eV of the edge, that vertical distance falls to zero. The other spin's edge lies about 3.91 eV lower.", "The remaining notes are on the crystal's structure and ground state.", "The lowest calculated mixture of competing phases rests on the fitted energy of W, with which that metal's compounds are usually off by 0.1 eV for each of its atoms, and seldom by over 0.3. Alloys and other metal-rich compounds of W are left out in r²SCAN+U, and one of them might lower the mixture.", "The magnetic order is undecided, since the lowest states are too close to rank with confidence.", "The gap depends on the order: in r²SCAN+U and on the same k-points, another state, with opposed spins and no net moment, has a gap that is 0.09 eV wider."], "on_the_method": {"known_error": "We have no test on magnets or on bands as narrow as its holes', whose masses depend strongly on the functional and the U, and whose real carriers often hop as small polarons."}}, "run_times": {"this_property": ["r²SCAN+U single point with band energies, 5 runs (20 atoms, 120 k-points, spin-polarised): from 43 s (bands at 45 k-points) to 1.8 min (bands at 129 k-points) on 16 vCPUs (Intel Xeon), summing to 6.2 min.", "BoltzTraP2, band interpolation and Boltzmann transport (20 atoms, 8 bands, 229 irreducible k-points): 4 s on 4 vCPUs (AMD EPYC).", "Together these used 1.7 vCPU-hours."]}}